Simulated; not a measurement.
{"formula": "Ca2RuIr3Ga4", "space_group": "P-4m2", "property": "orbital make-up of the electronic states", "method": {"name": "r²SCAN, with Löwdin's projections of the states", "program": "our DFT code", "known_error": "In our tests on 61 crystals, our DFT code and VASP agreed within 0.05 eV on a centre and 1 point on a share nine times in ten, but another choice of orbitals often changes a share by 10 to 60% of itself, and typically moves a centre by 0.1 eV, or by 0.3 for an early metal's d and 0.7 for a metal's p."}, "notes": ["Our DFT code projects the states on free atoms' orbitals, made orthogonal by Löwdin's method, and our own script averages over energy, so counts and shares are approximate.", "A shell's centre is the mean energy of the middle 80% of its filled states, over all its element's atoms, and its marks are the means around their 10% and 90% points. Its count includes its share of the bonds, so a formally empty shell has one too.", "Energies are from the Fermi level, and states are counted down to −12 eV, or −17 for Ga 4s and Ga 4p. A shell may have gaps between its marks, so its centre is a mean and needn't be a level. Weight in a distant band can pull a mark far out, and the centre too.", "Densities of states are of both spins, and are converged to about 5%, except beside narrow peaks and in dips. Those at the Fermi level are averaged over about 0.1 eV, so beside a steep edge they take in its tail.", "The rest of the states lies in shells that aren't named, such as most elements' outer s, or in no orbital, as between the atoms. Most metals' empty p shells aren't projected on, so their neighbours' counts and shares take in part of that weight.", "The empty d shell of Ca is projected on for the shares, and not for the counts.", "The d shell of Ca is wide enough to take in part of the neighbours' states, so its weight at the Fermi level can be too high.", "These states are calculated without spin–orbit coupling, which would split Ir 5d."], "structure": {"cell": {"a": 4.248, "c": 10.077}, "sites": [["Ca", "2g", 0, 0.5, 0.2377], ["Ru", "1a", 0, 0, 0], ["Ir", "1b", 0.5, 0.5, 0], ["Ir", "2g", 0, 0.5, 0.6284], ["Ga", "1c", 0.5, 0.5, 0.5], ["Ga", "1d", 0, 0, 0.5], ["Ga", "2g", 0, 0.5, 0.8737]], "relaxed_in": "r²SCAN", "starting_structure": "a calculated one from the Alexandria database"}, "values": {"filled_shells": {"Ru 4d": {"electrons_per_atom": 7.6, "centre_eV": -1.55, "lower_mark_eV": -3.9, "upper_mark_eV": -0.4}, "Ir 5d": {"electrons_per_atom": 8.3, "centre_eV": -2.4, "lower_mark_eV": -4.3, "upper_mark_eV": -1.0}, "Ga 4s": {"electrons_per_atom": 1.2, "centre_eV": -6.87, "lower_mark_eV": -8.8, "upper_mark_eV": -2.8}, "Ga 4p": {"electrons_per_atom": 2.2, "centre_eV": -3.25, "lower_mark_eV": -6.3, "upper_mark_eV": -0.9}}, "states_at_the_fermi_level_per_eV_per_atom": 0.45, "mean_states_per_eV_per_atom_in_ranges_from_the_fermi_level": {"−1.5 to 0 eV": 0.77, "−0.3 to 0 eV": 0.53, "0 to 0.3 eV": 0.43, "0 to 1.5 eV": 0.41}, "shares_at_the_fermi_level_percent": {"Ir 5d": 30, "Ru 4d": 30, "Ga 4p": 22, "Ca 3d": 7, "Ga 4s": 4, "the rest": 7}, "states_at_the_fermi_level_per_eV_per_atom_of_its_element": {"Ca 3d": 0.15, "Ru 4d": 1.32, "Ir 5d": 0.45, "Ga 4s": 0.047, "Ga 4p": 0.24}}, "ground_state": {"method": "r²SCAN", "program": "our DFT code", "energy_above_hull_meV_per_atom": 45, "magnetic_order": "none"}, "notes_on_the_results": {"notes": ["Within 1.5 eV of the Fermi level the density of states, per eV and atom and averaged over about 0.1 eV, is highest (1.08) at the lower end of that range. Within 1.5 eV of the Fermi level it is lowest (0.37) at +1.20 eV."]}, "run_times": {"this_property": ["Our DFT code, r²SCAN single point with density of states, 2 runs (10 atoms, 324 k-points, 1,792-point k-mesh for the density of states): 35 to 36 s each on 16 vCPUs (AMD EPYC).", "Of these, the runs added for the analysis of the shells (methods run: r²SCAN) used 9.6 vCPU-minutes.", "Of these, the runs added for the analysis of the Fermi level (methods run: r²SCAN) used 9.3 vCPU-minutes.", "A calculation may also rest on runs that weren't added for it."]}}